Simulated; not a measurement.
{"film": "amorphous InGaZnO₄", "defect": "an oxygen vacancy", "method": "Plane-wave PAW DFT in VASP 6.6.1, with the potentials In_d, Ga_d_GW, Zn, O and H, at 450 eV, in a periodic amorphous cell of about 72 metal atoms, made self-consistent at the one k-point (¼, ¼, ¼). Each run begins with a rough one in PBEsol, which in a charged cell gives a BRMIX warning, as it starts from neutral atoms. Every run is a single point at a structure that r²SCAN relaxed in our DFT code, in a cell that a learned potential had quenched. A defect's structure is a minimum from a search about one site. It needn't be the lowest there, nor its charge the stable one. The cell has one defect for about 100 O, and a uniform background cancels any charge. Its O are matched to the perfect film's by the least movement, which also names any vacant site, and a distance from the defect is from the nearest of that site and its H. r²SCAN and LAK are meta-GGAs, and HSE06 is a screened hybrid. A shift is a core electron's binding energy, as XPS sees it, less its element's mean in the perfect cell. An initial-state shift has no hole, and is that of the depth of r²SCAN's 1s level, for the metals too. A shift with the hole comes from the cost in total energy of taking an electron from one atom's O 1s, In 3d, Ga 2p or Zn 2p shell and out of the cell, while the valence electrons relax, without spin, and the atoms and the other core electrons are held. That cost less the 1s level's depth is set against its mean over eight O, or two atoms of that metal, drawn at random from the perfect cell, and the difference is added to the initial-state shift. A defect's cell is aligned with the perfect one on the levels of the half of the atoms that lie furthest from the defect. The atoms described are any hydroxyl's O, the nearest metal to any H on metal and, where electrons are trapped, the nearby metal or pair of metals whose spheres gain most s electrons in r²SCAN. Beside an H, those must also match the metals that hold the electrons in our DFT code. If that leaves no O or no metal, the most changed one is added, which is that within 4 Å whose 1s level the defect moves most, up or down. In, Ga and Zn count as bonded to O within 2.65, 2.35 and 2.5 Å, and to H within 2.45, 2.2 and 2.25, and H to O within 1.3.", "film's_making": "The film is modelled by 8 cubic, periodic and stoichiometric cells of 168 atoms, with no surface and no hydrogen of their own. A learned potential cooled each from a melt, at 10 K/ps from 1,900 to 700 K, at no pressure. r²SCAN relaxed the cells to zero pressure, though a cube keeps a shear stress of about 1 GPa, and aged them: it put a vacancy (neutral, and +2) or a proton at each O, or a hydride beside each metal atom, relaxed, undid that and relaxed again, and kept any form that was over 0.04 eV lower with no O–O or metal–metal bond. A wider search can still find lower ones. A sputtered or ALD film isn't made so, and its structure may differ.", "known_errors": "An initial-state shift can have the wrong sign beside a defect: in our first 450 or so defects, r²SCAN's hole added 0.4 to 1.0 eV at a hydroxyl, and took 0.3 to 1.0 eV from a metal with trapped electrons, 0.2 ± 0.1 from a hydride's metal and 0.1 ± 0.2 from an O beside a vacancy. Beside a charged defect that was alone, with no free carriers, the shifts would be roughly 0.2 eV higher for each positive charge and lower for each negative one, which can be 100% of them, and that isn't added. The few drawn atoms leave the zero of the shifts with a hole unsure by about 0.04 eV, or 8% of a shift of 0.5 eV. In five defects' cells, a cutoff of 600 eV or four k-points moved r²SCAN's shifts by at most 0.01 eV, or 2% of their mean size. Between gases, such shifts were within about 5% of those of PySCF with all electrons, though each metal had only two or three gases. No larger cell was tried, and no second code has repeated a film.", "lab_check": "Against hydroxyls' measured O 1s shifts in eight crystalline hydroxides and oxyhydroxides, r²SCAN's were 14% (0.16 eV) off on average, mostly too small, which passes our bar of 25%. LAK's and HSE06's were 12% off. In amorphous InGaZnO₄, ZnGa₂O₄ and ZnAl₂O₄, seven separations of O 1s from a metal's line, less the same in that metal's own oxide, were 92% (0.23 eV) off in r²SCAN, which misses that bar, though the sources themselves scatter by 0.1 to 0.3 eV. The shifts of metal–metal bonds in GaSe and InSe had the right sign and were 33% too small, but are too few for a test. No shift at a vacancy or a hydride was checked.", "series": "XPS shifts: oxygen vacancies in amorphous InGaZnO₄", "cell": {"name": "cell 7, site 140", "atoms_with_no_defect": "In24 Ga24 Zn24 O96", "side_Å": 12.85, "film's_density_g/cm³": 5.84}, "charge": "0", "metals_about_the_vacant_site_in_the_perfect_film": "In2Ga", "atoms_within_4_Å_of_the_defect_or_described_below,_by_their_numbers_in_this_cell,_xyz_in_Å": "the vacant site: 0.00 0.00 0.00; In 13: -0.23 1.14 -0.80; Ga 27: 1.58 -0.45 0.49; In 19: -1.31 -1.26 1.25; O 143: 0.92 -1.89 1.58; O 72: -1.08 0.34 -2.59; O 122: -1.95 2.06 0.15; O 150: -1.78 -2.25 -0.54; O 166: 2.83 -0.99 -0.77; O 102: 2.66 0.62 1.54; O 153: 1.25 2.81 0.64; O 76: 1.03 2.32 -1.97; O 139: -1.05 -0.43 3.11; Ga 33: -3.50 1.05 0.14; O 158: 0.62 -2.19 -2.87; O 165: -3.40 -0.41 1.37; Ga 32: 0.03 -0.63 -3.67; O 146: -3.64 0.03 -1.41; Ga 45: 3.12 2.30 0.64", "atoms": [{"line": "O 1s of atom 150", "is": "the most changed O within 4 Å", "neighbours_(and_how_many_O_each_metal_has)": "Ga at 1.87 Å (4 O), Ga at 1.92 Å (5 O), In at 2.09 Å (5 O)", "from_the_defect_Å": 2.91, "in_the_perfect_film": "Ga at 1.84 Å (4 O), Ga at 1.89 Å (5 O), In at 2.14 Å (6 O)", "moved_from_there_Å": 0.08, "initial-state_shift_in_r²SCAN_eV": 0.15, "of_which_the_change_from_the_perfect_film_eV": 0.41, "shift_with_the_hole_eV": {"r²SCAN": 0.07, "LAK": 0.09, "HSE06": 0.08}}, {"line": "In 3d of atom 13", "is": "a metal with a share of the trapped electrons", "neighbours": "O at 2.09, 2.13 and 2.17 Å; nearest metal Ga at 2.73 Å", "from_the_defect_Å": 1.41, "in_the_perfect_film": "O at 2.06, 2.06, 2.09 and 2.10 Å; nearest metal Ga at 3.21 Å", "moved_from_there_Å": 0.79, "s_electrons_gained_in_r²SCAN": 0.09, "initial-state_shift_in_r²SCAN_eV": 0.24, "of_which_the_change_from_the_perfect_film_eV": 0.38, "shift_with_the_hole_eV": {"r²SCAN": -0.21, "LAK": -0.22, "HSE06": -0.27}}, {"line": "Ga 2p of atom 27", "is": "a metal with a share of the trapped electrons", "neighbours": "O at 1.85, 1.86 and 1.93 Å; nearest metal In at 2.73 Å", "from_the_defect_Å": 1.71, "in_the_perfect_film": "O at 1.82, 1.83, 1.85 and 1.91 Å; nearest metal In at 3.09 Å", "moved_from_there_Å": 0.12, "s_electrons_gained_in_r²SCAN": 0.07, "initial-state_shift_in_r²SCAN_eV": 0.46, "of_which_the_change_from_the_perfect_film_eV": 0.49, "shift_with_the_hole_eV": {"r²SCAN": -0.03, "LAK": -0.05, "HSE06": -0.04}}], "other_atoms_within_4_Å": {"columns": "the atom (and its neighbours), its distance from the defect in Å, its initial-state shift in r²SCAN, and the change in that from the perfect film, in eV", "rows": ["In 19 (5 O, was 6 O) 2.21 0.14 0.63", "O 143 (InGa2Zn) 2.63 0.85 0.30", "O 72 (InGaZn) 2.82 -0.46 0.08", "O 122 (InGa2) 2.84 0.01 0.00", "O 166 (In2Ga) 3.09 0.10 -0.01", "O 102 (InGa2) 3.14 0.04 0.04", "O 153 (In2Ga) 3.15 -0.07 0.23", "O 76 (In3) 3.21 -0.64 -0.12", "O 139 (In2Zn) 3.31 -0.24 0.38", "Ga 33 (4 O) 3.66 0.12 0.04", "O 158 (InGaZn) 3.66 -0.24 0.00", "O 165 (In2GaZn) 3.69 0.44 0.07", "Ga 32 (4 O) 3.72 -0.43 0.02", "O 146 (Ga2Zn) 3.91 -0.13 0.10", "Ga 45 (5 O) 3.93 0.14 0.10"]}, "initial-state_shifts_in_r²SCAN_of_the_cell's_95_O": {"mean_change_from_the_perfect_film_of_the_12_within_4_Å_eV": 0.12, "greatest_eV": {"here": 0.85, "at_the_same_sites_in_the_perfect_film": 0.81}, "number_over_+0.8_eV": {"here": 3, "at_the_same_sites_in_the_perfect_film": 1}}, "mean_seconds_for_one_hole_on_16_vCPUs,_with_the_last_two_starting_from_r²SCAN's_orbitals": {"the start in PBEsol": 265, "r²SCAN": 431, "LAK": 509, "HSE06": 2824}, "run_times": ["r²SCAN ground state, with core levels and field gradients, in VASP, 2 runs (167 to 168 atoms): 541 to 626 s each on 16 vCPUs (AMD EPYC).", "single points with a core hole in r²SCAN, then LAK, then HSE06, in VASP, 3 runs (167 atoms): 3,858 to 4,206 s each on 16 vCPUs (AMD EPYC, Intel Xeon).", "LAK ground state, with core levels and field gradients, in VASP (167 atoms): 1,091 s on 16 vCPUs (AMD EPYC).", "HSE06 ground state, with core levels and field gradients, in VASP (167 atoms): 3,086 s on 16 vCPUs (AMD EPYC)."]}